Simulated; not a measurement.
{"formula": "MnZrTe4", "space_group": "P2/m", "property": "Bader charges", "method": {"name": "r²SCAN+rVV10, with Bader's analysis of the density", "program": "our DFT code", "known_error": "In our tests on over 100 crystals, our DFT code's and VASP's mean charges of an element differed by 0.01 e in the median, and by about 0.3 e at most, in perchlorates, where our DFT code's match a calculation with all the electrons."}, "notes": ["Sites are numbered by element in the order of the structure's list, and are given only where an element's atoms differ by 0.05 e or more.", "A Bader charge is not an oxidation state: in a salt it's usually smaller, and in an alloy it also counts how the atoms share the space.", "Our own script averages the atoms' charges, and gives any maximum of the density on a bond between two like atoms of a non-metal or metalloid to those atoms.", "Electrons between the atoms, as in an electride, count as an atom's unless the density has a maximum there.", "The values leave out spin–orbit coupling.", "The remaining notes are on the crystal's structure and ground state.", "r²SCAN+rVV10 can give a metal moments that are too large, or that the real one lacks, and can choose the wrong order."], "values": {"mean_charges_e": {"Mn": 0.89, "Zr": 1.75, "Te": -0.66}, "charges_of_unlike_sites_e": {"Te1": -0.72, "Te2": -0.6}, "mean_basin_volumes_Å3": {"Mn": 12.7, "Zr": 14.8, "Te": 36.6}}, "structure": {"cell": {"a": 6.513, "b": 3.956, "c": 6.749, "beta": 91.4}, "sites": [["Mn", "1a", 0, 0, 0], ["Zr", "1f", 0, 0.5, 0.5], ["Te", "2m", 0.2693, 0, 0.68], ["Te", "2n", 0.248, 0.5, 0.1547]], "relaxed_in": "r²SCAN+rVV10", "starting_structure": "a calculated one from the Alexandria database"}, "ground_state": {"method": "r²SCAN+rVV10", "program": "our DFT code", "energy_above_hull_meV_per_atom": 70, "magnetic_order": "ferromagnetic"}, "run_times": {"this_property": ["Our DFT code, r²SCAN+rVV10 single point with Bader charges (6 atoms, 512 k-points, spin-polarised): 40 s on 16 vCPUs (AMD EPYC)."]}}